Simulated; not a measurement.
{"property": "hyperfine couplings of a paramagnetic defect, as ESR and ENDOR would see them", "host": "wurtzite AlN", "formula": "AlN", "defect": "C on a site of N next to Ca on a site of Al", "symbol": "C_N–Ca_Al", "charge": 1, "spin_S": "1/2", "method": "Every coupling is calculated by DFT, and not measured, in the plane-wave PAW program VASP 6.6.1 (a patched build), with the tensors as in Szász, Hornos, Marsman and Gali (Phys. Rev. B 88, 075202). Each is under its method's name: the screened hybrid HSE06; DD-PBE0, an unscreened hybrid with a share of 1/ε∞ = 0.236 of exact exchange (with ε∞ from r²SCAN in our DFT code); the meta-GGA r²SCAN; or the GGA PBEsol. With less exact exchange a trapped carrier tends to spread further. The cell has 160 sites, on r²SCAN's lattice from our DFT code, with the Γ point alone, a cutoff of 400 eV and the PAW files Al_GW, C, Ca_sv_GW and N. The starting structure and the spin came from an earlier search over sites, shapes and spins, in r²SCAN and HSE06 in our DFT code. HSE06 relaxed it at that spin, aiming at forces under 0.05 eV/Å. Each method was then made self-consistent at that one structure and spin, from HSE06's orbitals. To show the one k-point's error, which is probably smaller in the hybrids, PBEsol was also run on a 2×2×2 Monkhorst–Pack mesh. The contact term includes VASP's perturbative term for the core's polarisation at C and N, which VASP finds with a GGA's potential in every method. It leaves out the frozen core's polarisation at Al and Ca. The calculation is scalar-relativistic, with no spin–orbit coupling, and so has no g shift and no orbital term. It has no vibrations either. Nuclear spins, moments and abundances are from EasySpin's table, after Stone (IAEA INDC(NDS)-0658 and 0650).", "lab_check": "For nuclei other than transition-metal guests' own, the method passed its check against 73 measured couplings of 45 centres: HSE06's median error in a coupling's size was 7%, with 65 within 30%. DD-PBE0's was 7%, r²SCAN's 10% and PBEsol's 19%. HSE06's median error in 16 measured quadrupole couplings' sizes was 8%, and 58 of 71 centres had the point group of their source's model. Signs weren't checked, and many of the measured values were read from abstracts or from others' tables. Another 8 measured centres have no finished calculation.", "known_error": "In tests in HSE06 on a few centres, the largest coupling of the atom with the most spin changed by up to 7% in a cell twice as large (5 centres, in SiC, AlN, Si₃N₄ and HfO₂), by up to 3% with a higher cutoff and finer grids (9 centres), and by under 1% when relaxed further (10). In the first two of those tests, weaker couplings changed by up to 11% and 6%. All of those were at the Γ point. For five more centres in smaller cells of InGaZnO₄, In₂O₃ and ZnO, three of them at a mean-value point, the higher cutoff and finer grids changed none by over 4%. In narrower gaps the spin reaches further, and the errors are larger: for Se⁺ in Si, in PBEsol, 512 sites on a mesh changed the nearest Si's coupling by about 20%, and a weaker one by over a factor of two. Each PAW file was tested on a few small radicals or free ions, against all-electron X2C in PySCF in the same functional, with the coupling's operator by our own code. Each isotope below has VASP's error in a for the worst test with s-like spin, and for the worst with pure p or d spin, whose a comes from polarisation alone, where there was such a test. Those errors are percentages of the all-electron HSE06 value, and a positive one lies on the side away from zero. With p or d spin, much of r²SCAN's and PBEsol's difference from HSE06 in a is this error in the core's treatment, so b and the atoms' spins compare the functionals more fairly. The field gradients weren't tested in that way. Quadrupole couplings of B, Zn, Ga, Ge and In may be somewhat off. Searching 61 defects again, with three times the random moves, found a lower state at 7 of their 183 stable charges (4%).", "definitions": "Couplings are for H = S·A·I, with the state's whole spin S, and include the sign of the isotope's magnetic moment. The isotropic part a is the contact term. The axial part b is half of the dipolar principal value of largest size, so an axial tensor has a + 2b along its axis and a − b across it. At g = 2, 28.0 MHz splits a line by 1 mT. Vzz is the electric field gradient's principal value of largest size, and η is |Vxx − Vyy|/|Vzz|. In the methods other than HSE06, b and Vzz are from the principal values whose axes lie nearest to HSE06's. An atom's spin is the net spin, in electrons, of all the space that is nearer to it than to any other atom, so a vacancy's is shared among its neighbours. The parts by angular momentum are those within its PAW sphere, which misses much of a diffuse orbital and can take in some of a neighbour's. Places are in Å from the defect's middle. They and the axes are in the Cartesian frame of the primitive cell below. A small v is a vacancy.", "notes": ["In the search this charge was never the lowest, at any Fermi level in the gap, so it would be seen only out of equilibrium, as after light or irradiation.", "Another state, with S = 3/2, was relaxed too, and in HSE06 lies 0.12 eV above this one.", "The quadrupole coupling of Al may be somewhat too small, through its PAW file."], "structure_in_HSE06": {"in_words": "One C lies 0.43 Å from a 4-fold site of N, with 3 Al at 1.97 to 1.98 Å and 1 Ca at 2.31 Å. One Ca lies on a 4-fold site of Al, with 3 N at 2.17 to 2.23 Å and 1 C at 2.31 Å. Those two atoms are 2.31 Å apart.", "atoms_as_element_x_y_z_spin": ["C -0.04 -0.03 1.15 -0.01", "Ca 0.04 0.03 -1.15 0.05", "Al -0.06 -1.98 1.36 0.00", "Al 1.65 0.97 1.40 0.00", "Al -1.74 0.96 1.36 0.00", "N -1.79 0.99 -1.81 0.01", "N -0.04 -2.04 -1.81 0.01", "N 1.86 1.08 -1.89 0.74"]}, "spin_on_all_atoms_by_element": {"HSE06": {"Al": -0.01, "C": -0.01, "Ca": 0.05, "N": 0.96}, "DD-PBE0": {"Al": 0.0, "C": -0.01, "Ca": 0.05, "N": 0.96}, "r²SCAN": {"Al": -0.01, "C": 0.0, "Ca": 0.05, "N": 0.96}, "PBEsol": {"Al": 0.02, "C": 0.0, "Ca": 0.05, "N": 0.94}, "PBEsol on the mesh": {"Al": 0.02, "C": 0.0, "Ca": 0.04, "N": 0.94}}, "isotopes": {"¹³C": {"I": "1/2", "γ/2π_MHz/T": 10.708, "natural_abundance_percent": 1.07, "tests_on_radicals": {"with s-like spin": {"all_electron_a_in_HSE06_MHz": 288, "VASP's_error_percent": {"HSE06": 1, "r²SCAN": 9, "PBEsol": 5}}, "with pure p spin": {"all_electron_a_in_HSE06_MHz": 83.2, "VASP's_error_percent": {"HSE06": 5, "r²SCAN": 40, "PBEsol": 19}}, "VASP's_error_in_b_in_HSE06_percent": 3}}, "⁴³Ca": {"I": "7/2", "γ/2π_MHz/T": -2.869, "Q_barn": -0.0408, "natural_abundance_percent": 0.135, "tests_on_radicals": {"with s-like spin": {"all_electron_a_in_HSE06_MHz": -299, "VASP's_error_percent": {"HSE06": 2, "r²SCAN": 3, "PBEsol": 3}}, "VASP's_error_in_b_in_HSE06_percent": -3}}, "¹⁴N": {"I": "1", "γ/2π_MHz/T": 3.078, "Q_barn": 0.02044, "natural_abundance_percent": 99.632, "tests_on_radicals": {"with s-like spin": {"all_electron_a_in_HSE06_MHz": 127, "VASP's_error_percent": {"HSE06": 2, "r²SCAN": 13, "PBEsol": 5}}, "with pure p spin": {"all_electron_a_in_HSE06_MHz": 26.2, "VASP's_error_percent": {"HSE06": 6, "r²SCAN": 67, "PBEsol": 22}}, "VASP's_error_in_b_in_HSE06_percent": 3}}, "²⁷Al": {"I": "5/2", "γ/2π_MHz/T": 11.103, "Q_barn": 0.1466, "natural_abundance_percent": 100.0, "tests_on_radicals": {"with s-like spin": {"all_electron_a_in_HSE06_MHz": 640, "VASP's_error_percent": {"HSE06": -1, "r²SCAN": -5, "PBEsol": 0}}, "with pure p spin": {"all_electron_a_in_HSE06_MHz": -118, "VASP's_error_percent": {"HSE06": 4, "r²SCAN": 11, "PBEsol": -4}}, "VASP's_error_in_b_in_HSE06_percent": 0}}}, "about_the_shells": "No symmetry was imposed on the runs. The approximate point group has those of the crystal's operations that keep the nearby atoms within 0.07 Å (0.2 Å in a flexible network, if its bonds match), and the main spins and their couplings within 15%, in HSE06 or on a mesh if one was run. Spins and tensors are averaged over it, since the supercell and its k-point often have less symmetry than the defect. Where they split like nuclei by more than that, the group found is too low. A shell is the nuclei of one element that lie about as far from the defect's middle and whose principal values match within about 5% of the largest, by symmetry or by chance. Its values are their mean, and its place, neighbours and axis are those of one of them. Only the defect's own atoms, those with the most spin and the most strongly coupled are given, and none that lies nearly as close to the defect's image in the next cell. The values are for one frozen structure, whose spin can be gathered on fewer atoms than ESR finds. A real centre that hops or tunnels between like distortions shows their average, and one on another of the host's sites may differ.", "approximate_point_group": "Cs", "shells": [{"nucleus": "¹³C", "count": 1, "role": "the defect's own", "place_Å": "-0.04 -0.03 1.15", "from_the_nearest_atom_with_the_most_spin_Å": 3.75, "neighbours": "3 Al at 1.97 to 1.98 Å and 1 Ca at 2.31 Å", "spin_on_each_atom": {"HSE06": -0.006, "DD-PBE0": -0.005, "r²SCAN": -0.003, "PBEsol": -0.001, "PBEsol on the mesh": -0.001}, "spin_in_its_sphere_in_HSE06": {"p": -0.002}, "isotropic_a_MHz": {"HSE06": -1.42, "DD-PBE0": -1.57, "r²SCAN": -2.54, "PBEsol": -1.79, "PBEsol on the mesh": -1.75}, "core's_part_of_a_in_HSE06_MHz": 0.37, "axial_b_MHz": {"HSE06": -31.6, "DD-PBE0": -30.3, "r²SCAN": -34.3, "PBEsol": -5.26, "PBEsol on the mesh": -4.21}, "principal_values_in_HSE06_MHz": [-64.6, 60.9, -0.53]}, {"nucleus": "⁴³Ca", "count": 1, "role": "the defect's own", "caution": "Some of these results are doubtful; see the notes after them.", "place_Å": "0.04 0.03 -1.15", "from_the_nearest_atom_with_the_most_spin_Å": 2.23, "neighbours": "3 N at 2.17 to 2.23 Å and 1 C at 2.31 Å", "spin_on_each_atom": {"HSE06": 0.048, "DD-PBE0": 0.048, "r²SCAN": 0.048, "PBEsol": 0.047, "PBEsol on the mesh": 0.045}, "spin_in_its_sphere_in_HSE06": {"s": 0.005, "p": 0.013, "d": 0.033}, "isotropic_a_MHz": {"HSE06": -15.9, "DD-PBE0": -15.3, "r²SCAN": -6.21, "PBEsol": 10.4, "PBEsol on the mesh": 4.43}, "axial_b_MHz": {"HSE06": -7.01, "DD-PBE0": -7.04, "r²SCAN": -7.15, "PBEsol": -7.54, "PBEsol on the mesh": -6.92}, "principal_values_in_HSE06_MHz": [-29.9, -9.44, -8.26], "axis_of_b_in_HSE06": "0.86 0.50 -0.14", "quadrupole_coupling_eQVzz/h_MHz": {"HSE06": 5.44, "DD-PBE0": 5.44, "r²SCAN": 4.83, "PBEsol": 5.36, "PBEsol on the mesh": 5.14}, "η_in_HSE06": 0.96, "notes_on_the_results": {"caution": ["Between the one k-point and the mesh, PBEsol differs by over a third in this shell's largest hyperfine coupling, so every method is rough there."]}}, {"nucleus": "¹⁴N", "count": 1, "role": "the one with the most spin in HSE06", "place_Å": "1.86 1.08 -1.89", "neighbours": "3 Al at 1.90 to 1.94 Å and 1 Ca at 2.23 Å", "spin_on_each_atom": {"HSE06": 0.742, "DD-PBE0": 0.738, "r²SCAN": 0.672, "PBEsol": 0.522, "PBEsol on the mesh": 0.519}, "spin_in_its_sphere_in_HSE06": {"s": 0.017, "p": 0.486}, "isotropic_a_MHz": {"HSE06": 22.4, "DD-PBE0": 21.8, "r²SCAN": 40.2, "PBEsol": 13.9, "PBEsol on the mesh": 13.7}, "core's_part_of_a_in_HSE06_MHz": -34.9, "axial_b_MHz": {"HSE06": 35.1, "DD-PBE0": 35.0, "r²SCAN": 32.6, "PBEsol": 24.5, "PBEsol on the mesh": 24.2}, "principal_values_in_HSE06_MHz": [92.6, -12.8, -12.8], "axis_of_b_in_HSE06": "0.82 0.48 -0.31", "quadrupole_coupling_eQVzz/h_MHz": {"HSE06": 5.11, "DD-PBE0": 5.1, "r²SCAN": 4.51, "PBEsol": 3.21, "PBEsol on the mesh": 3.16}, "η_in_HSE06": 0.0}, {"nucleus": "²⁷Al", "count": 2, "place_Å": "1.55 2.81 -1.16", "from_the_nearest_atom_with_the_most_spin_Å": 1.91, "neighbours": "4 N at 1.85 to 1.91 Å", "spin_on_each_atom": {"HSE06": -0.005, "DD-PBE0": -0.005, "r²SCAN": -0.006, "PBEsol": -0.002, "PBEsol on the mesh": -0.001}, "spin_in_its_sphere_in_HSE06": {"s": -0.003, "p": -0.006, "d": 0.003}, "isotropic_a_MHz": {"HSE06": -28.1, "DD-PBE0": -28.0, "r²SCAN": -26.1, "PBEsol": -19.0, "PBEsol on the mesh": -18.9}, "axial_b_MHz": {"HSE06": 0.94, "DD-PBE0": 0.93, "r²SCAN": 0.62, "PBEsol": 0.51, "PBEsol on the mesh": 0.51}, "principal_values_in_HSE06_MHz": [-29.5, -28.6, -26.3], "axis_of_b_in_HSE06": "-0.14 0.92 0.37", "quadrupole_coupling_eQVzz/h_MHz": {"HSE06": 6.38, "DD-PBE0": 6.37, "r²SCAN": 5.6, "PBEsol": 4.89, "PBEsol on the mesh": 4.85}, "η_in_HSE06": 0.9}, {"nucleus": "²⁷Al", "count": 1, "place_Å": "1.56 0.91 -3.80", "from_the_nearest_atom_with_the_most_spin_Å": 1.94, "neighbours": "4 N at 1.86 to 1.94 Å", "spin_on_each_atom": {"HSE06": -0.002, "DD-PBE0": -0.002, "r²SCAN": -0.003, "PBEsol": 0.001, "PBEsol on the mesh": 0.001}, "spin_in_its_sphere_in_HSE06": {"s": -0.003, "p": -0.005, "d": 0.003}, "isotropic_a_MHz": {"HSE06": -22.1, "DD-PBE0": -22.0, "r²SCAN": -21.3, "PBEsol": -15.6, "PBEsol on the mesh": -15.6}, "axial_b_MHz": {"HSE06": 0.94, "DD-PBE0": 0.94, "r²SCAN": 0.7, "PBEsol": 0.6, "PBEsol on the mesh": 0.61}, "principal_values_in_HSE06_MHz": [-23.5, -22.6, -20.2], "axis_of_b_in_HSE06": "0.32 0.18 0.93", "quadrupole_coupling_eQVzz/h_MHz": {"HSE06": 9.37, "DD-PBE0": 9.36, "r²SCAN": 8.58, "PBEsol": 7.79, "PBEsol on the mesh": 7.75}, "η_in_HSE06": 0.15}, {"nucleus": "¹⁴N", "count": 2, "place_Å": "3.10 3.61 -1.78", "from_the_nearest_atom_with_the_most_spin_Å": 2.82, "neighbours": "4 Al at 1.85 to 1.90 Å", "spin_on_each_atom": {"HSE06": 0.059, "DD-PBE0": 0.06, "r²SCAN": 0.065, "PBEsol": 0.068, "PBEsol on the mesh": 0.066}, "spin_in_its_sphere_in_HSE06": {"s": 0.002, "p": 0.045}, "isotropic_a_MHz": {"HSE06": 3.4, "DD-PBE0": 3.3, "r²SCAN": 4.41, "PBEsol": 1.6, "PBEsol on the mesh": 1.72}, "core's_part_of_a_in_HSE06_MHz": -3.29, "axial_b_MHz": {"HSE06": 3.43, "DD-PBE0": 3.45, "r²SCAN": 3.7, "PBEsol": 3.65, "PBEsol on the mesh": 3.51}, "principal_values_in_HSE06_MHz": [10.3, -0.04, -0.02], "axis_of_b_in_HSE06": "0.44 0.90 0.04", "quadrupole_coupling_eQVzz/h_MHz": {"HSE06": 0.14, "DD-PBE0": 0.14, "r²SCAN": 0.14, "PBEsol": 0.13, "PBEsol on the mesh": 0.1}, "η_in_HSE06": 0.51}, {"nucleus": "¹⁴N", "count": 1, "place_Å": "1.53 0.89 3.27", "from_the_nearest_atom_with_the_most_spin_Å": 5.18, "neighbours": "4 Al at 1.87 to 1.90 Å", "spin_on_each_atom": {"HSE06": -0.048, "DD-PBE0": -0.046, "r²SCAN": -0.052, "PBEsol": -0.01, "PBEsol on the mesh": -0.008}, "spin_in_its_sphere_in_HSE06": {"s": -0.002, "p": -0.034}, "isotropic_a_MHz": {"HSE06": -4.84, "DD-PBE0": -4.59, "r²SCAN": -6.29, "PBEsol": -0.67, "PBEsol on the mesh": -0.55}, "core's_part_of_a_in_HSE06_MHz": 2.54, "axial_b_MHz": {"HSE06": -2.49, "DD-PBE0": -2.4, "r²SCAN": -2.76, "PBEsol": -0.49, "PBEsol on the mesh": -0.37}, "principal_values_in_HSE06_MHz": [-9.83, -2.36, -2.34], "axis_of_b_in_HSE06": "0.55 0.32 0.77", "quadrupole_coupling_eQVzz/h_MHz": {"HSE06": 0.41, "DD-PBE0": 0.41, "r²SCAN": 0.38, "PBEsol": 0.62, "PBEsol on the mesh": 0.59}, "η_in_HSE06": 0.52}, {"nucleus": "²⁷Al", "count": 1, "place_Å": "1.65 0.97 1.40", "from_the_nearest_atom_with_the_most_spin_Å": 3.3, "neighbours": "3 N at 1.87 Å and 1 C at 1.97 Å", "spin_on_each_atom": {"HSE06": 0.001, "DD-PBE0": 0.0, "r²SCAN": 0.0, "PBEsol": 0.001, "PBEsol on the mesh": 0.001}, "spin_in_its_sphere_in_HSE06": {"s": 0.001, "p": -0.002, "d": -0.002}, "isotropic_a_MHz": {"HSE06": 5.89, "DD-PBE0": 5.69, "r²SCAN": 5.16, "PBEsol": 0.64, "PBEsol on the mesh": 0.42}, "axial_b_MHz": {"HSE06": -1.3, "DD-PBE0": -1.25, "r²SCAN": -1.2, "PBEsol": -0.08, "PBEsol on the mesh": -0.07}, "principal_values_in_HSE06_MHz": [8.22, 6.17, 3.29], "axis_of_b_in_HSE06": "0.87 0.50 0.03", "quadrupole_coupling_eQVzz/h_MHz": {"HSE06": 4.09, "DD-PBE0": 4.04, "r²SCAN": 3.68, "PBEsol": 3.37, "PBEsol on the mesh": 3.31}, "η_in_HSE06": 0.43}], "agreement_between_methods": {"about": "Each is against HSE06. The overlap is 1 − Σ|s − s′|/Σ(|s| + |s′|) over all atoms, and is 1 where their spins are the same. The counts and the mean are over the shells above that have a principal value of 5 MHz or more in HSE06, and the mean is of the changes' sizes, in the principal value whose axis lies nearest to that of HSE06's largest. DD-PBE0 has nearly HSE06's share of exact exchange in this host, so their agreement is little test.", "DD-PBE0": {"overlap_of_the_atoms'_spins": 0.99, "shells_with_the_same_sign_of_a": "8 of 8", "same_strongest_shell": true, "mean_change_in_the_largest_principal_value_percent": 2}, "r²SCAN": {"overlap_of_the_atoms'_spins": 0.93, "shells_with_the_same_sign_of_a": "8 of 8", "same_strongest_shell": true, "mean_change_in_the_largest_principal_value_percent": 14}, "PBEsol": {"overlap_of_the_atoms'_spins": 0.76, "shells_with_the_same_sign_of_a": "7 of 8", "same_strongest_shell": true, "mean_change_in_the_largest_principal_value_percent": 56}}, "host_crystal": {"space_group": "P6_3mc", "primitive_cell_Å": ["3.1071 0.0000 0.0000", "-1.5536 2.6908 0.0000", "0.0000 0.0000 4.9789"], "supercell_matrix": [[-4, 0, 0], [1, -2, 2], [2, 5, 0]], "nearest_image_Å": 12.4}, "run_times": ["a rough start in PBEsol or PBEsol+U, an HSE06 relaxation, and the couplings in HSE06 and then in the three other methods, and in PBEsol on a mesh, in VASP (160 atoms): 3,701 s on 16 vCPUs (Intel Xeon).", "a rough start in PBEsol or PBEsol+U and an HSE06 relaxation of the other state, in VASP (160 atoms): 1,162 s on 16 vCPUs (AMD EPYC)."]}